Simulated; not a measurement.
{"formula": "Ba6RhN2Cl3", "space_group": "C2/m", "property": "electric field gradients and quadrupole couplings", "method": {"name": "r²SCAN+rVV10", "program": "dft", "known_error": "In our tests on 74 crystals, 83 quadrupole couplings of various elements lay typically 10% from the measured ones, and within 25% four times in five, though small ones can be far off."}, "notes": ["The gradients are for atoms at rest. Vzz is the tensor's principal value of largest size. A coupling is the size of eQVzz/h, for the isotope's tabulated quadrupole moment Q (Stone, IAEA, INDC(NDS)-0833, 2021). A site's number counts its element's sites in the structure's order.", "The remaining notes are on the crystal's structure and ground state.", "In our tests on compounds of Rh, Ir, Pd, Pt or Au with oxygen or a halogen, the gap in r²SCAN+rVV10 was typically 30 to 50% narrower than HSE06's, which may itself be too wide."], "caution": "Some of these results are doubtful; see the notes after them.", "structure": {"cell": {"a": 7.264, "b": 12.597, "c": 7.945, "beta": 107.89}, "sites": [["Ba", "4i", 0.2882, 0, 0.8014], ["Ba", "8j", 0.244, 0.1775, 0.1985], ["Rh", "2a", 0, 0, 0], ["N", "4g", 0, 0.3327, 0], ["Cl", "2d", 0, 0.5, 0.5], ["Cl", "4h", 0, 0.1629, 0.5]], "relaxed_in": "r²SCAN+rVV10", "starting_structure": "a calculated one from the Alexandria database"}, "values": {"sites": {"Ba1": {"Vzz_1e21_V_per_m2": 8.3, "asymmetry": 0.38, "isotope": "137Ba", "quadrupole_coupling_size_MHz": 47.3, "highest_NQR_line_MHz": 24.2}, "Ba2": {"Vzz_1e21_V_per_m2": 7.99, "asymmetry": 0.45, "isotope": "137Ba", "quadrupole_coupling_size_MHz": 45.6, "highest_NQR_line_MHz": 23.5}, "Rh": {"Vzz_1e21_V_per_m2": -1.96, "asymmetry": 0.03}, "N": {"Vzz_1e21_V_per_m2": 0.93, "asymmetry": 0.0, "isotope": "14N", "quadrupole_coupling_size_MHz": 0.459, "highest_NQR_line_MHz": 0.345}, "Cl1": {"Vzz_1e21_V_per_m2": -1.17, "asymmetry": 0.09, "Vzz_axis": "at 55° to its shortest bond (to Ba)", "isotope": "35Cl", "quadrupole_coupling_size_MHz": 2.31, "highest_NQR_line_MHz": 1.16}, "Cl2": {"Vzz_1e21_V_per_m2": -0.69, "asymmetry": 0.81, "Vzz_axis": "along b", "isotope": "35Cl", "quadrupole_coupling_size_MHz": 1.36, "highest_NQR_line_MHz": 0.749}}}, "ground_state": {"method": "r²SCAN+rVV10", "program": "dft", "energy_above_hull_meV_per_atom": 0, "magnetic_order": "none"}, "notes_on_the_results": {"notes": ["By Löwdin's projections, Cl1's p orbital along the axis of Vzz holds 1.84 electrons, and the two across it 1.81 each on average; Cl2's p orbital along the axis of Vzz holds 1.83 electrons, and the two across it 1.82 each on average. These counts move charge from anions to cations, so they compare only between sites with like neighbours, and to about 0.03 electron. In our tests an imbalance of under 0.2 electron followed the gradient poorly.", "Where the asymmetry is near 1, Vzz's sign and axis say little."]}, "run_times": {"this_property": ["r²SCAN+rVV10 single point with electric field gradients (12 atoms, 108 k-points): 21 s on 16 vCPUs (Intel Xeon).", "r²SCAN+rVV10 single point (12 atoms, 108 k-points): 16 s on 16 vCPUs (Intel Xeon).", "Together these used 9.9 vCPU-minutes."]}}